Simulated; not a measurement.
{"formula": "InVO4", "space_group": "Cmcm", "property": "point defect", "of": {"defect": "interstitial H"}, "method": {"name": "HSE06 supercell at one k-point, with the atoms held where r²SCAN left them after a search in PBEsol, and corrected for its size", "program": "VASP 6.6.1, with our DFT code for the band gap and the permittivities, and pydefect 0.10.1 for the correction", "known_error": "This sort of defect wasn't checked systematically, but donors' levels deeper than 0.1 eV were 0.3 eV from measured ones on average, and anion vacancies' 0.5 eV."}, "notes": ["Charges from +1 to −1 were calculated, in a supercell of 72 atoms whose images lie 9.6 Å apart. There, at one mean-value k-point, away from Γ, VASP relaxed twelve defect structures with PBEsol, and then, with r²SCAN, the best at each charge that the defect held. A relaxation stops, often at its first step in the second functional, once it is predicted to gain under 4 meV more in the first or 8 meV in the second, and that gain is counted. One that runs out of steps may have up to 50 meV left. The size correction (after Kumagai and Oba) uses a static permittivity of 7.9 to 10.8 by axis.", "Only its likeliest places were calculated, so a lower one may have been missed. Only the nearest neighbours are listed, so longer bonds may be left out.", "In such a compound of V, HSE06's gap may be too wide as well as too narrow, and the levels' depths err with it.", "The remaining notes are on the crystal's structure and ground state.", "In our tests on thirteen oxides of pentavalent V, the gap in r²SCAN was from 13% narrower than the measured one to 30% wider, and more often wider."], "caution": "Some of these results are doubtful; see the notes after them.", "values": {"host_band_gap_eV": 4.71, "stable_charges": [1, 0], "transition_levels": [{"charges": "+1/0", "above_valence_band_eV": 2.95, "below_conduction_band_eV": 1.76}]}, "structure": {"cell": {"a": 5.745, "b": 8.523, "c": 6.645}, "sites": [["In", "4a", 0, 0, 0], ["V", "4c", 0, 0.3599, 0.25], ["O", "8f", 0, 0.248, 0.0458], ["O", "8g", 0.2431, 0.9752, 0.25]], "relaxed_in": "r²SCAN", "starting_structure": "a measured one from the Crystallography Open Database"}, "ground_state": {"method": "r²SCAN", "program": "our DFT code", "energy_above_hull_meV_per_atom": 0, "magnetic_order": "none"}, "notes_on_the_results": {"notes": ["VASP then ran HSE06 on two of the defect's structures and on the perfect cell, with the atoms held. Those are the states that were stable in r²SCAN or might become so, and the hybrid hasn't tested any other charge. The valence-band top is the perfect cell's highest level, moved by r²SCAN's step from its k-point to the true top, and the gap of 4.7 eV is HSE06's by our DFT code.", "As the Fermi level rises through the gap, the defect's charge goes from +1 to 0. (+1/0) lies 2.95 eV above the valence-band top and 1.76 eV below the conduction-band bottom. No negative state was found to be stable in the gap.", "Counting from the valence-band top, the study from r²SCAN's energies, in the same gap, has (+1/0) at 3.32 eV.", "At a charge of +1, it has 1 O at 1.05 Å. At a charge of 0, with one unpaired electron and 89% of the atoms' spin on one V, it has 1 O at 1.03 Å.", "At a charge of 0, HSE06 leaves a force of 0.7 eV/Å, net of any in the perfect cell, on an atom, so that state might gain up to some tenths of an eV by relaxing."]}, "run_times": {"this_property": ["Our DFT code, r²SCAN single point (12 atoms, 60 k-points): 9 s on 4 vCPUs (Intel Xeon Platinum 8375C).", "Our DFT code, HSE06 single point with band energies (12 atoms, 45 k-points, bands at 1 k-point): 47 s on 16 vCPUs (Intel Xeon).", "Our DFT code, r²SCAN single point with band energies (12 atoms, 180 k-points, bands at 4 k-points): 18 s on 4 vCPUs (Intel Xeon).", "Our DFT code, r²SCAN DFPT Γ-point phonons, permittivity and Born charges with their ground state (12 atoms, 60 k-points, further k-points of its own for the field's response): 28 s on 16 vCPUs (AMD EPYC).", "pydefect, finite-size charge corrections, 14 runs: 2 to 3 s each on 4 vCPUs (AMD EPYC), summing to 37 s.", "Its runs, timed or not, include those on the perfect crystal, and the semilocal search for the defect's structures."]}}